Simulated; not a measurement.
{"step": "RuCl2(CO)3* → RuCl2(CO)2* + CO*", "face": "Ru(0001)", "about": "Part of a network of reactions for the thermal atomic layer deposition of Ru on itself. The slab was cut from the crystal at rev-vdW-DF2's lattice (a = 2.711, c = 4.276 Å), and is 6.4 Å thick, with its lowest 50% of atoms held. In rev-vdW-DF2's tests of this slab with Cl, CO and an adatom, a finer k-mesh than the energies' moved an energy of adsorption by up to 0.01 eV (0.5%), a wider cell (where the site was the same) by 0.01 eV (0.6%), and more held layers by 0.07 eV (3.3%), where the percentages are of those energies' mean size.", "method": "Plane-wave PAW DFT in our DFT code. rev-vdW-DF2 made the structures and vibrations, from starts that learned potentials proposed, and r²SCAN+rVV10, optB88-vdW and RPBE are single points on those structures. optB88-vdW is close kin to rev-vdW-DF2, so their agreement shows little, and RPBE has no dispersion, so it binds large fragments too weakly. A star marks what is adsorbed. Each fragment is alone in its cell on a clean face, where a film that grows is crowded and rough. Energies are electronic, with no zero-point energy unless they say so. The slab is Ru64, with its lowest 32 atoms held, in a cell of 1.02 nm² by 25 Å, with a dipole correction. Its k-mesh is 2×2 shifted for structures and 3×3 shifted for energies, which are extrapolated from a Gaussian smearing of 0.2 eV. Each energy had a search for lower electronic states. rev-vdW-DF2's also tested for a magnet, and the other methods have spin only where it found one. Wavenumbers are with the slab held still, so by the reduced mass the stretch of a bond to one of its atoms is too low, by up to about half where that atom is much the lighter. Reactants and products are each at their lowest found, and apart, from runs that aren't among those timed here. For a metal complex that any cycle doses, a whole silane, H2, O2, O3 and N2O, that is only among the forms in which it lands from the gas. Free molecules and solids were relaxed in rev-vdW-DF2 too, in cells and meshes of their own, and each method has one cutoff for them and the slab. Atoms count as bonded within 1.22 times the sum of their covalent radii plus 0.1 Å, and hollows of different stacking aren't told apart.", "search": "The learned potential PET-MAD began 18 scans and 40 guesses with the bonds half made, and refined the lowest, which it also tried at 24 other places. Another learned potential climbed from 32 copies of the lowest tops. DFT tried 4 of the lowest paths, and a lower one may exist. Moves between sites and conformers are taken to be faster than the step. One calculator jumped between all these structures, which is the likely cause of any warning on its trajectory's energy.", "known_errors": ["Against 15 barriers of small molecules on Ru, Rh, Ir and NiAl, derived from measurements (three are those of functionals that match molecular beams, one of them RPBE), the mean absolute error was 0.41 eV (46% of the mean size) in rev-vdW-DF2, 0.50 (55%) in r²SCAN+rVV10, 0.35 (39%) in optB88-vdW and 0.16 (18%) in RPBE. On average rev-vdW-DF2 put the 7 from the gas 0.56 eV (77%) too low, the 5 splittings on the surface 0.29 eV (31%) too low and the 3 recombinations 0.28 eV (22%) too high. In rev-vdW-DF2, 29 differences between them of over 0.2 eV (0.87 on average) were 58% off, and 86% had the right sign. So rev-vdW-DF2 missed our pass mark (0.2 eV and 25%, with differences under 50% off and 85% right in sign). RPBE met it. Trends between faces are barely tested. No measured case had a halogen, a precursor or a large ligand, or was on Mo or a silicide.", "In all 26 whole reactions that were checked against tabulated enthalpies (of metal halides, carbonyls and RuO₄), all four methods put the way from the gaseous precursor to the film too far uphill, by a mean 1.6 to 1.9 eV a molecule (47% to 57% of the mean size). Their spread doesn't show this error, and how it's shared among the steps is unknown.", "A random 162 steps were searched again on PET-MAD alone, about three times as hard and from another seed. In rev-vdW-DF2 its top was over 0.1 eV lower (about 14% of a typical barrier) in 24, and that much higher in 11. Only 10 of the lower ones were converged saddles that lead to the products, and those were at most 0.5 eV lower.", "As a test of the program alone, VASP made r²SCAN+rVV10 single points on the same structures for 1099 steps of smaller fragments without spin. Its barriers differed from our DFT code's by a mean 0.004 eV (0.6% of their mean size), and by at most 0.03."], "outcome": "The top is a saddle that was converged on DFT's forces, with a negative curvature along its mode. DFT relaxations from its two sides gave the structures before and after it. Those could stop at 0.05 eV/Å, so either may be a shelf and no true minimum.", "top_above_the_reactants_eV": {"rev-vdW-DF2": 0.2, "r²SCAN+rVV10": 0.15, "optB88-vdW": 0.2, "RPBE": 0.19, "range": "0.05 eV, 27% of their mean size (0.05 eV without RPBE)"}, "top_above_the_free_molecule_eV": {"rev-vdW-DF2": -4.63, "r²SCAN+rVV10": -5.22, "optB88-vdW": -4.54, "RPBE": -2.5, "range": "2.72 eV, 64% of their mean size (0.68 eV without RPBE)", "signs": "agree"}, "reaction_energy_eV": {"rev-vdW-DF2": -0.64, "r²SCAN+rVV10": -0.75, "optB88-vdW": -0.64, "RPBE": -0.65, "range": "0.11 eV, 16% of their mean size (0.11 eV without RPBE)", "signs": "agree"}, "rates": {"about": "By transition-state theory, at kT/h over the highest in free energy of the top and the two sides, with no tunnelling, diffusion or count of equivalent paths. Where two fragments meet, a constant is per site, and is to be multiplied by both coverages. The adsorbate's atoms vibrate harmonically on a rigid slab, with imaginary modes and those under 50 cm⁻¹ raised to that, which understates the entropy of what is loosely bound.", "°C": [200, 300, 400], "forward": {"rev-vdW-DF2_zero_point_change_to_the_top_eV": -0.01, "rev-vdW-DF2_prefactor_over_the_top_at_300_°C_per_s": "3.8e+12", "log10_rate_constant_per_s": {"rev-vdW-DF2": [10.5, 10.9, 11.1], "r²SCAN+rVV10": [11.0, 11.3, 11.5], "optB88-vdW": [10.5, 10.9, 11.1], "RPBE": [10.6, 10.9, 11.2], "range": [0.5, 0.4, 0.4], "range_without_RPBE": [0.5, 0.4, 0.4]}}, "backward": {"rev-vdW-DF2_zero_point_change_to_the_top_eV": -0.01, "rev-vdW-DF2_prefactor_over_the_top_at_300_°C_per_s": "8.9e+12", "log10_rate_constant_per_s": {"rev-vdW-DF2": [4.0, 5.6, 6.7], "r²SCAN+rVV10": [3.5, 5.2, 6.3], "optB88-vdW": [4.1, 5.7, 6.8], "RPBE": [4.0, 5.6, 6.7], "range": [0.6, 0.5, 0.5], "range_without_RPBE": [0.6, 0.5, 0.5]}}, "from_the_gas": {"about": "Of an ideal gas that is trapped at every collision, and then either leaves or takes this step, on 15 sites a nm².", "collisions_per_site_and_s_at_10_Pa": [5000.0, 4600.0, 4200.0], "log10_chance_per_collision": {"rev-vdW-DF2": [0.0, 0.0, 0.0], "r²SCAN+rVV10": [0.0, 0.0, 0.0], "optB88-vdW": [0.0, 0.0, 0.0], "RPBE": [0.0, 0.0, 0.0], "range": [0.0, 0.0, 0.0], "range_without_RPBE": [0.0, 0.0, 0.0]}}}, "in_rev-vdW-DF2": {"apart": {"RuCl2(CO)3*": "Ru to 3 Ru; C to 1 Ru (×2); Cl to 2 Ru (×2)", "RuCl2(CO)2*": "Ru to 3 Ru; C to 1 Ru (×2); Cl to 2 Ru (×2)", "CO*": "C to 1 Ru"}, "along_the_path": {"before": {"eV_against_the_top_on_the_structures_mesh": -0.22, "parting_Ru1–C4_Å": 1.98, "bonded": "Ru to 3 Ru; C to 1 Ru (×2); Cl to 2 Ru (×2)"}, "top": {"eV_against_the_top_on_the_structures_mesh": 0.0, "parting_Ru1–C4_Å": 3.13, "bonded": "Ru to 3 Ru; C to 1 Ru (×2); Cl to 2 Ru; Cl to 3 Ru"}, "after": {"eV_against_the_top_on_the_structures_mesh": -0.46, "parting_Ru1–C4_Å": 4.1, "bonded": "Ru to 4 Ru; C to 3 Ru (×2); O to 1 Ru; Cl to 3 Ru (×2)"}}, "at_the_top": {"bonds_to_the_slab_Å": {"Ru1–Ru(s)": [2.54, 2.7, 2.92], "C2–Ru(s)": [2.2], "C4–Ru(s)": [1.89], "Cl8–Ru(s)": [2.46, 2.58], "Cl9–Ru(s)": [2.5, 2.51, 2.72]}, "own_bonds_Å": {"Ru1–C2": 1.92, "C2–O3": 1.19, "C4–O5": 1.17, "Ru1–C6": 1.91, "C6–O7": 1.15, "Ru1–Cl8": 2.59, "Ru1–Cl9": 2.65}, "bader_charge_e": -1.13, "bader_charges_e": {"Ru1": 0.57, "C2": 0.74, "O3": -1.1, "C4": 0.79, "O5": -1.1, "C6": 0.93, "O7": -1.08, "Cl8": -0.44, "Cl9": -0.44}, "work_function_eV": {"clean": 5.3, "with_it": 5.72}, "d_band_centre_of_the_bonded_atoms_when_clean_eV": -1.46, "largest_move_of_a_slab_atom_Å": 0.24, "wavenumbers_cm-1": "44i 34 38 49 54 80 90 107 116 140 155 159 180 211 218 279 347 367 408 420 426 443 465 472 1755 1886 1996", "structure_Å": "Ru1 0.00 0.00 2.17; C2 1.88 0.37 2.22; O3 2.87 0.58 2.83; C4 0.45 -3.09 1.89; O5 0.53 -3.61 2.93; C6 0.08 -0.68 3.95; O7 0.18 -1.14 5.00; Cl8 -0.97 2.40 2.17; Cl9 -2.55 -0.71 2.02; Ru(s) 0.30 -2.17 0.24; Ru(s) -1.09 0.14 -0.11; Ru(s) 1.66 0.16 0.05; Ru(s) -2.41 2.56 0.03; Ru(s) 0.26 2.54 0.03; Ru(s) -2.47 -2.18 0.01; Ru(s) -3.78 0.17 0.02"}}, "notes": ["Past the top further bonds part, to give RuCl(CO)2* + CO* + Cl*, so the path doesn't end at the equation's products, and any backward rate follows only from detailed balance."], "doubts": ["Some of these results are doubtful; see the notes after them."], "notes_on_the_results": {"doubts": ["On PET-MAD the molecule broke as it landed in 61 of 112 tries, so it probably also has a faster way to split than this one."]}, "run_times": ["a search for a fragment's poses with the learned potential PET-MAD (73 atoms): 841 s on 16 vCPUs (AMD EPYC).", "a search for a step's saddles with the learned potential PET-MAD (73 atoms): 927 s on 16 vCPUs (AMD EPYC).", "rev-vdW-DF2 search for a saddle and its ends in our DFT code, with the learned potential PET-MAD choosing the steps, 2 runs (73 atoms): 757 to 1,986 s each on 16 vCPUs (AMD EPYC).", "rev-vdW-DF2 relaxation of a slab in our DFT code (64 atoms): 29 s on 16 vCPUs (AMD EPYC).", "rev-vdW-DF2 single point on a slab in our DFT code, with a search for lower electronic states, 3 runs (64 to 73 atoms): 18 to 339 s each on 16 vCPUs (AMD EPYC).", "r²SCAN+rVV10 single point on a slab in our DFT code, with a search for lower electronic states, 2 runs (64 to 73 atoms): 115 to 207 s each on 16 vCPUs (AMD EPYC).", "optB88-vdW single point on a slab in our DFT code, with a search for lower electronic states, 2 runs (64 to 73 atoms): 35 to 74 s each on 16 vCPUs (AMD EPYC).", "RPBE single point on a slab in our DFT code, with a search for lower electronic states, 2 runs (64 to 73 atoms): 31 to 56 s each on 16 vCPUs (AMD EPYC).", "searches for saddles and their ends with a learned potential, and not DFT (73 atoms): 18 s on one shared H100.", "rev-vdW-DF2 force constants of an adsorbate by finite differences in our DFT code, 2 runs (73 atoms): 423 to 546 s each on 16 vCPUs (AMD EPYC)."]}